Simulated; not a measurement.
{"title": "F₂ breaking the Si–Si back bond of (*Si)₂(*SiH)SiH, on Si(100)-(2×1), with one H on each dimer atom (doped with As)", "sort": "cleavage of a back bond", "process": "chemical etching, by neutral molecules or atoms in a vacuum, with no ions, light or solvent", "equation": "(*Si)₂(*SiH)SiH + F₂(g) → (*Si)(*SiH)SiHF + *SiF", "notation": "A star marks an atom that is bound to the rest of the solid, a dot a dangling bond, and (g) one molecule or atom in the gas.", "surface": "Si(100)-(2×1), with one H on each dimer atom. As took the place of one Si atom below the surface, two bonds from the reacting atom. The cell is neutral.", "molecules": ["F₂, fluorine"], "series": [{"series": "A molecule breaks one of a surface atom's bonds (the proton's relay: none; the surface: Si(100)-(2×1), with one H on each dimer atom; the site: 1; the bond: to *Si (a back bond); the atom's end groups: H; the atom's bonds to the solid: 3; the dopant: As)", "what_changes": "the etchant", "here": "F₂"}, {"series": "A molecule breaks one of a surface atom's bonds (the etchant: F₂; the proton's relay: none; the surface: Si(100)-(2×1), with one H on each dimer atom; the site: 1; the atom's end groups: H; the atom's bonds to the solid: 3; the dopant: As; the kind of bond: one to the solid)", "what_changes": "the bond", "here": "to *Si (a back bond)"}, {"series": "A molecule breaks one of a surface atom's bonds (the etchant: F₂; the proton's relay: none; the surface: Si(100)-(2×1), with one H on each dimer atom; the site: 1; the bond: to *Si (a back bond); the atom's end groups: H; the atom's bonds to the solid: 3)", "what_changes": "the dopant", "here": "As"}], "method": {"slab": "The slab was cut from the bulk crystal, with 7 atomic layers and an H-capped back. The lowest 2 layers and their H are held. For this record DFT relaxed all but the 32 held atoms of the slab's 80 (Si₅₅AsH₂₄), in a periodic cell of 10.87 by 10.87 Å at 90° (1.18 nm²) that is 22.5 Å high. The cell's sides and the held atoms' places were set beforehand, with our DFT code, another plane-wave PAW code.", "dft": "Plane-wave PAW DFT in VASP 6.6.1, with a cutoff of 500 eV, a 2×2 mesh of k-points shifted from Γ by 0.5 and 0.5 of a step, Gaussian smearing of 0.01 eV and a dipole correction. Each gas is one molecule in a box, at the same cutoff. The PAW datasets are VASP's As_GW, F_GW_new, H_GW and Si, whose projectors are applied in real space on slabs. Structures were converged on r²SCAN+rVV10's own forces, to 0.03 eV/Å unless a doubt says otherwise, by our optimiser, in which a learned potential only chooses the next point. Each energy is then a single point from a fresh start, with its total moment held at a whole number. Where a closed shell on a slab had orbitals that polarise easily, or a narrow gap, a start with opposed moments was tried too, and a triplet if that won, if the gap was narrow or, in r²SCAN+rVV10, if one atom had filled and empty levels close together. A molecule with a small gap was tried at other total moments. Other methods began from r²SCAN+rVV10's moments, and on a slab kept an open shell's total. The lowest state is given, and that search can miss a lower one. The values in HSE06-D3(BJ), rev-vdW-DF2 and RPBE are such single points on r²SCAN+rVV10's structures, and not those methods' own minima or saddles. RPBE has no dispersion term, so can put a state that dispersion binds, as it does a large adsorbed molecule, far too high. Short launches in RPBE start each run, seed its spins, and print the charges of r²SCAN+rVV10's orbitals, which they then hold still. Their energies and forces, of which VASP can warn, aren't used. HSE06's exact exchange is on VASP's coarser grid (PRECFOCK = Fast), which by an estimate puts about 1% of such cases off by 0.02 to 0.05 eV, or over 10% of a small value.", "search": "Paths were searched with the potential PET-MAD (PET-MAD-S 1.6, learned from r²SCAN without spin), with D3(BJ) added. From 2 choices of reacting atoms it relaxed 80 poses with the bonds half made, tried to climb from 16 of them to saddles, and drove the bonds from 26 other starts, and found 0 paths. A path, or another reaction altogether, may exist. Beside those counts, a second search from 36 new starts, with another learned potential, offered DFT no further path. Paths that begin after some other reaction were refused. That was so for 11 of the first search's tries, so another reaction may come first. Products with no other broken bond were also sought from every side of the bond. A further try sought open lines along which to lead the etchant to the bond, but none looked promising in PET-MAD, so DFT followed none.", "zero_point_terms": "They are harmonic, from the vibrations of 12 atoms at and around the reacting bonds, with all the others held. DFT's are from central differences of 0.03 Å, which soften the turning of an X–H, so that a free H₂'s or HF's reads up to about 200i cm⁻¹. "}, "known_errors": ["Where 17 saddles from the same search were set against experiments, mostly for small molecules on silicon and metals, r²SCAN+rVV10's energy from the gas was off by 0.38 eV on average (70% of their mean size), and too low in 16. Against seven measured activation energies of eliminations from silanes, halodisilanes and germanes in the gas, r²SCAN+rVV10 with zero-point terms was off by 0.18 eV on average (8%), and missed our mark on the changes between like reactions (0.28 eV off, or about 100% of their mean size). On those molecules ωB97M-V (7%) and CCSD(T) (5%) met our marks. The highest step of one atom's removal didn't predict the measured activation energies of eight whole etches of Si and SiO₂, and missed our mark. Three of those, all by halogens or their atoms, had a stage for which no path to a stable product was found, and the other five were off by 0.8 eV on average (about 80%). These checks, and any counts of repeated searches, are from calculations in our DFT code, another code. The quickest 26 of 28 steps that were searched afresh in both codes had the same sort of outcome, though in one a search found only a part of the path. Their r²SCAN+rVV10 barriers and other energies differed by a mean 0.018 eV (under 2%), and by at most 0.05 eV but for two reaction energies (0.13 and 0.28 eV), whose searches probably found different products. The other 2 weren't compared.", "In a random 44 steps with a whole barrier, a harder search from another seed moved that by a mean 0.04 eV (3%), and lowered no highest saddle by over 0.05 eV, but in two it found only a barrier 0.3 or 0.5 eV (5 or 48%) higher. Of eight with a partial or stray path, it lowered one by 1.05 eV (75% of those barriers' mean). Of 11 with no barrier, it gave a saddle in one. ", "Energies are electronic ones, extrapolated to no smearing, with no zero-point, thermal or entropy terms and no spin–orbit coupling. They hold for this slab and coverage, and the slab's size wasn't varied for this case.", "One dopant atom in so small a slab is very heavy doping (about 2% of its Si atoms), with no depletion layer. Where its carrier leaves the band for the reacting site, the k-mesh is coarse: in our DFT code a finer one lowered two such barriers on B-doped Si by 0.09 eV (6%). "], "doubts": ["In this step both of the molecule's halves form new bonds. A step in which one atom is taken and the rest escapes as a radical wasn't searched, and may be easier.", "This is the flat monohydride, whereas a wafer that was last cleaned in HF is rougher and richer in H.", "Some of these results are doubtful; see the notes after them."], "reacting_bonds": {"mechanism_searched": "The reacting Si atom gains F, and the Si atom from which it parts gains F.", "where_the_product's_search_began": "directly", "bonds_to_form": ["Si49–F81", "Si41–F82"], "bonds_to_break": ["F81–F82", "Si49–Si41"]}, "outcome": "No path for this step was found, so the barrier is unknown. The search ended thus: “The search with the potential found no path.” The product is the lowest that a separate search with the potential found, relaxed by DFT. That was the first search's, and a lower one was then found.", "values": [{"quantity": "barrier", "definition": "No path was found.", "eV": null}, {"quantity": "reaction energy", "definition": "The energy of the surface after the step less that of the reactants apart. It's negative where the step releases energy.", "eV": {"r²SCAN+rVV10": -6.84, "HSE06-D3(BJ)": -6.6, "rev-vdW-DF2": -6.47, "RPBE": -5.91}, "agreement": "The slab's 3 methods with dispersion agree on the sign, and span 0.37 eV, or 5% of r²SCAN+rVV10's value. RPBE, without dispersion, has the same sign as r²SCAN+rVV10.", "zero_point_term_to_add_eV": {"r²SCAN+rVV10": 0.08}}, {"quantity": "reaction energy to the lowest product found", "definition": "The same equation's energy, to the lowest product of a separate search over sites and conformers, which a learned potential proposed and DFT relaxed. No path to that product was calculated. This case's series take this value. Its route or site: directly. In it Si41 is bonded to F82, Si34, Si50 and As37; Si49 is bonded to H73, F81, Si52 and Si48; F81 is bonded to Si49; F82 is bonded to Si41.", "eV": {"r²SCAN+rVV10": -6.92, "HSE06-D3(BJ)": -6.66, "rev-vdW-DF2": -6.56, "RPBE": -5.95}, "agreement": "The slab's 3 methods with dispersion agree on the sign, and span 0.36 eV, or 5% of r²SCAN+rVV10's value. RPBE, without dispersion, has the same sign as r²SCAN+rVV10."}], "notes": ["HSE06-D3(BJ)'s values, and any that build on them, are less sure for the surface before the step and the surface after the step, where r²SCAN+rVV10's gap is under 0.3 eV, since exact exchange on so few k-points can open a false gap."], "states": {"about": "All of these are r²SCAN+rVV10's, unless a key names another method. An atom's number is its place in the cell, and a bonded neighbour is any atom within about 1.3 times the sum of the covalent radii, which at a saddle can be a mere contact. Energies count from the surface before the step, with any arriving gas far away. Stiff vibrations are the harmonic ones above 1300 cm⁻¹, of the atoms around the reacting bonds alone. An atom's moment is that within its Voronoi cell. A slab's gap and edges are those of the whole thin slab at its k-points, surface states and underside included, so they aren't the material's own. Those points omit Γ, so they can overstate even the slab's gap, and serve only to compare states. Where a molecule has no bound empty level, its LUMO is a state of its box. The dipole is the whole cell's, and is positive where its positive end is on top. Bader's charges are left out where their basins were doubtful, and on a slab with covalent bonds between like atoms, where their signs can mislead. Hirshfeld's are on another scale, and are usually several times smaller. ", "in_order": [{"state": "the surface before the step", "is": "a minimum", "lengths_Å": {"Si49–Si41": 2.35}, "stiff_vibrations_per_cm": [2153, 2156, 2161], "bonded_neighbours_Å": {"Si41": "Si50 2.35, Si49 2.35, Si34 2.37, As37 2.40", "Si49": "H73 1.49, Si48 2.34, Si41 2.35, Si52 2.40"}, "hirshfeld_charges_e": {"Si41": 0.03, "Si49": 0.07}, "moments_muB": {"cell": 1.0}, "gap_eV": {"r²SCAN+rVV10": 0.0, "HSE06-D3(BJ)": 0.0}, "dipole_e_Å": 0.07}, {"state": "the arriving gas", "is": "a molecule of F₂", "lengths_Å": {"F81–F82": 1.4}, "bonded_neighbours_Å": {"F81": "F82 1.40", "F82": "F81 1.40"}, "hirshfeld_charges_e": {"F81": 0.0, "F82": 0.0}, "homo_lumo_gap_eV": {"r²SCAN+rVV10": 4.66, "HSE06-D3(BJ)": 7.13}}, {"state": "the surface after the step", "is": "a minimum", "energy_eV": -6.84, "lengths_Å": {"Si49–F81": 1.6, "Si41–F82": 1.62, "F81–F82": 2.47, "Si49–Si41": 3.92}, "stiff_vibrations_per_cm": [2132, 2147, 2172], "bonded_neighbours_Å": {"Si41": "F82 1.62, Si34 2.32, Si50 2.33, As37 2.39", "Si49": "H73 1.50, F81 1.60, Si52 2.37, Si48 2.41", "F81": "Si49 1.60", "F82": "Si41 1.62"}, "hirshfeld_charges_e": {"Si41": 0.19, "Si49": 0.25, "F81": -0.2, "F82": -0.15}, "moments_muB": {"cell": 1.0}, "gap_eV": {"r²SCAN+rVV10": 0.11, "HSE06-D3(BJ)": 0.19}, "band_edges_from_the_vacuum_eV": {"r²SCAN+rVV10": {"highest_filled": -3.82, "lowest_empty": -3.71}, "HSE06-D3(BJ)": {"highest_filled": -3.74, "lowest_empty": -3.54}}, "dipole_e_Å": -0.08}]}, "structures": {"about": "Positions in Å of the reacting groups and the atoms that hold them, with the vacuum along +z. The minima and saddles are r²SCAN+rVV10's. The slab is periodic in its plane, so two bonded atoms may be printed a cell apart.", "the surface before the step": "Si34 2.71 8.16 12.45; As37 5.43 5.43 12.16; Si41 4.13 6.74 13.70; Si48 1.43 3.99 13.70; Si49 3.23 4.92 14.89; Si50 5.95 7.65 14.89; Si52 4.92 3.22 14.89; H73 2.88 5.34 16.28", "the surface after the step": "Si34 2.70 8.28 12.31; As37 5.39 5.42 12.18; Si41 4.21 7.01 13.53; Si48 1.44 3.90 13.88; Si49 3.01 3.98 15.71; Si50 5.98 7.68 14.89; Si52 5.05 3.01 14.98; H73 2.54 2.90 16.62; F81 3.12 5.23 16.71; F82 3.16 6.15 14.42"}, "notes_on_the_results": {"doubts": ["In the surface before the step the slab has no gap over its k-points, as where a carrier spreads through it, so its total moment is only the one that was imposed. "]}, "run_times": ["r²SCAN+rVV10 relaxation in VASP, with the learned potential PET-MAD choosing the steps (80 atoms): 327 s on 16 vCPUs (AMD EPYC).", "r²SCAN+rVV10 single point in VASP, after a rough start in RPBE, 8 runs (80 to 82 atoms): 298 to 3,796 s each on 32 vCPUs (AMD EPYC, Intel Xeon).", "search for the step's paths with the learned potential PET-MAD and D3(BJ), 2 runs (82 atoms): 546 to 4,809 s each on 16 vCPUs (AMD EPYC).", "starts for a second search with the learned potential PET-MAD and D3(BJ), 2 runs (82 atoms): 123 to 194 s each on 8 vCPUs (AMD EPYC, Intel Xeon).", "searches for saddles and their ends with a learned potential, and not DFT, 2 runs (82 atoms): 86 to 106 s each on one shared H100.", "search for the lowest product with the learned potential PET-MAD and D3(BJ) (82 atoms): 189 s on 16 vCPUs (AMD EPYC).", "r²SCAN+rVV10 relaxation in VASP, with the learned potential PET-MAD choosing the steps, 5 runs (80 to 82 atoms): 308 to 1,203 s each on 32 vCPUs (AMD EPYC).", "r²SCAN+rVV10 relaxation of a molecule in VASP, with the learned potential PET-MAD choosing the steps (2 atoms): 123 s on 8 vCPUs (AMD EPYC).", "r²SCAN+rVV10 single point of a molecule in VASP, after a rough start in RPBE (2 atoms): 95 s on 8 vCPUs (AMD EPYC).", "rev-vdW-DF2 single point of a molecule in VASP, after a rough start in RPBE (2 atoms): 82 s on 8 vCPUs (AMD EPYC).", "RPBE single point of a molecule in VASP, after a rough start in RPBE (2 atoms): 48 s on 8 vCPUs (AMD EPYC).", "HSE06-D3(BJ) single point of a molecule in VASP, after a rough start in RPBE (2 atoms): 30 s on 8 vCPUs (AMD EPYC).", "rev-vdW-DF2 single point in VASP, after a rough start in RPBE, 5 runs (80 to 82 atoms): 283 to 741 s each on 16 vCPUs (AMD EPYC, Intel Xeon).", "RPBE single point in VASP, after a rough start in RPBE, 5 runs (80 to 82 atoms): 258 to 679 s each on 16 vCPUs (AMD EPYC, Intel Xeon).", "HSE06-D3(BJ) single point in VASP, after a rough start in RPBE, 5 runs (80 to 82 atoms): 718 to 1,376 s each on 32 vCPUs (AMD EPYC, Intel Xeon).", "r²SCAN+rVV10 force constants by finite differences in VASP, 4 runs (80 to 82 atoms): 4,533 to 12,016 s each on 32 vCPUs (AMD EPYC).", "r²SCAN+rVV10 force constants by finite differences in VASP (2 atoms): 323 s on 8 vCPUs (AMD EPYC).", "r²SCAN+rVV10 search for saddles and their ends in VASP, with the learned potential PET-MAD choosing the steps (82 atoms): 15,152 s on 32 vCPUs (AMD EPYC).", "search for open lines to the bond with the learned potential PET-MAD and D3(BJ) (82 atoms): 534 s on 16 vCPUs (AMD EPYC).", "search for an intact product with the learned potential PET-MAD and D3(BJ) (82 atoms): 328 s on 16 vCPUs (AMD EPYC)."]}